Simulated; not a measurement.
{"step": "MoCl2* → MoCl* + Cl*", "face": "Mo(110)", "about": "Part of a network of reactions for the thermal atomic layer deposition of Mo on itself. The slab was cut from the crystal at rev-vdW-DF2's lattice (a = 3.149 Å), and is 6.7 Å thick, with its lowest 50% of atoms held. In rev-vdW-DF2's tests of this slab with Cl, CO and an adatom, a finer k-mesh than the energies' moved an energy of adsorption by up to 0.03 eV (1.5%), a wider cell (where the site was the same) by 0.02 eV (0.8%), and more held layers by 0.02 eV (0.9%), where the percentages are of those energies' mean size. ", "method": "Plane-wave PAW DFT in our DFT code. rev-vdW-DF2 made the structures and vibrations, from starts that learned potentials proposed, and r²SCAN+rVV10, optB88-vdW and RPBE are single points on those structures. optB88-vdW is close kin to rev-vdW-DF2, so their agreement shows little, and RPBE has no dispersion, so it binds large fragments too weakly. A star marks what is adsorbed. Each fragment is alone in its cell on a clean face, where a film that grows is crowded and rough. Energies are electronic, with no zero-point energy unless they say so. The slab is Mo64, with its lowest 32 atoms held, in a cell of 1.12 nm² by 22.5 Å, with a dipole correction. Its k-mesh is 2×2 shifted for structures and 3×3 for energies, which are extrapolated from a Gaussian smearing of 0.2 eV. Each energy had a search for lower electronic states. rev-vdW-DF2's also tested for a magnet, and the other methods have spin only where it found one. Wavenumbers are with the slab held still, so by the reduced mass the stretch of a bond to one of its atoms is too low, by up to about half where that atom is much the lighter. Reactants and products are each at their lowest found, and apart, from runs that aren't among those timed here. Atoms count as bonded within 1.22 times the sum of their covalent radii plus 0.1 Å, and hollows of different stacking aren't told apart.", "search": "The learned potential PET-MAD began 18 scans and 40 guesses with the bonds half made, and refined the lowest, which it also tried at 24 other places. Another learned potential climbed from 32 copies of the lowest tops. DFT tried 3 of the lowest paths, and a lower one may exist. Moves between sites and conformers are taken to be faster than the step. One calculator jumped between all these structures, which is the likely cause of any warning on its trajectory's energy.", "known_errors": ["Against 15 barriers of small molecules on Ru, Rh, Ir and NiAl, derived from measurements (three are those of functionals that match molecular beams, one of them RPBE), the mean absolute error was 0.41 eV (46% of the mean size) in rev-vdW-DF2, 0.50 (55%) in r²SCAN+rVV10, 0.35 (39%) in optB88-vdW and 0.16 (18%) in RPBE. On average rev-vdW-DF2 put the 7 from the gas 0.56 eV (77%) too low, the 5 splittings on the surface 0.29 eV (31%) too low and the 3 recombinations 0.28 eV (22%) too high. In rev-vdW-DF2, 29 differences between them of over 0.2 eV (0.87 on average) were 58% off, and 86% had the right sign. So rev-vdW-DF2 missed our pass mark (0.2 eV and 25%, with differences under 50% off and 85% right in sign). RPBE met it. Trends between faces are barely tested. No measured case had a halogen, a precursor or a large ligand, or was on Mo or a silicide.", "In all 26 whole reactions that were checked against tabulated enthalpies (of metal halides, carbonyls and RuO₄), all four methods put the way from the gaseous precursor to the film too far uphill, by a mean 1.6 to 1.9 eV a molecule (47% to 57% of the mean size). Their spread doesn't show this error, and how it's shared among the steps is unknown.", "A random 162 steps were searched again on PET-MAD alone, about three times as hard and from another seed. In rev-vdW-DF2 its top was over 0.1 eV lower (about 14% of a typical barrier) in 24, and that much higher in 11. Only 10 of the lower ones were converged saddles that lead to the products, and those were at most 0.5 eV lower.", "As a test of the program alone, VASP made r²SCAN+rVV10 single points on the same structures for 1099 steps of smaller fragments without spin. Its barriers differed from our DFT code's by a mean 0.004 eV (0.6% of their mean size), and by at most 0.03."], "outcome": "The top is a saddle that was converged on DFT's forces, with a negative curvature along its mode. DFT relaxations from its two sides gave the structures before and after it. Those could stop at 0.05 eV/Å, so either may be a shelf and no true minimum.", "top_above_the_reactants_eV": {"rev-vdW-DF2": 0.38, "r²SCAN+rVV10": 0.35, "optB88-vdW": 0.4, "RPBE": 0.49, "range": "0.14 eV, 35% of their mean size (0.05 eV without RPBE)"}, "reaction_energy_eV": {"rev-vdW-DF2": 0.04, "r²SCAN+rVV10": -0.01, "optB88-vdW": 0.06, "RPBE": 0.11, "range": "0.12 eV, of values near zero (0.07 eV without RPBE)", "signs": "too near zero to tell"}, "rates": {"about": "By transition-state theory, at kT/h over the highest in free energy of the top and the two sides, with no tunnelling, diffusion or count of equivalent paths. Where two fragments meet, a constant is per site, and is to be multiplied by both coverages. The adsorbate's atoms vibrate harmonically on a rigid slab, with imaginary modes and those under 50 cm⁻¹ raised to that, which understates the entropy of what is loosely bound.", "°C": [200, 300, 400], "forward": {"rev-vdW-DF2_zero_point_change_to_the_top_eV": -0.02, "rev-vdW-DF2_prefactor_over_the_top_at_300_°C_per_s": "4.8e+12", "log10_rate_constant_per_s": {"rev-vdW-DF2": [8.8, 9.5, 10.0], "r²SCAN+rVV10": [9.1, 9.8, 10.2], "optB88-vdW": [8.6, 9.3, 9.9], "RPBE": [7.7, 8.6, 9.2], "range": [1.4, 1.2, 1.0], "range_without_RPBE": [0.5, 0.5, 0.3]}}, "backward": {"rev-vdW-DF2_zero_point_change_to_the_top_eV": -0.01, "rev-vdW-DF2_prefactor_over_the_top_at_300_°C_per_s": "4.9e+12", "log10_rate_constant_per_s": {"rev-vdW-DF2": [9.2, 9.9, 10.3], "r²SCAN+rVV10": [9.0, 9.6, 10.1], "optB88-vdW": [9.3, 9.9, 10.3], "RPBE": [8.8, 9.5, 10.0], "range": [0.5, 0.4, 0.3], "range_without_RPBE": [0.3, 0.3, 0.2]}}}, "in_rev-vdW-DF2": {"apart": {"MoCl2*": "Mo to 4 Mo; Cl to 1 Mo (×2)", "MoCl*": "Mo to 4 Mo; Cl to 1 Mo", "Cl*": "Cl to 3 Mo"}, "along_the_path": {"before": {"eV_against_the_top_on_the_structures_mesh": -0.02, "parting_Mo1–Cl3_Å": 2.64, "bonded": "Mo to 4 Mo; Cl to 1 Mo; Cl to 3 Mo"}, "top": {"eV_against_the_top_on_the_structures_mesh": 0.0, "parting_Mo1–Cl3_Å": 2.88, "bonded": "Mo to 4 Mo; Cl to 1 Mo; Cl to 3 Mo"}, "after": {"eV_against_the_top_on_the_structures_mesh": -0.29, "parting_Mo1–Cl3_Å": 3.74, "bonded": "Mo to 4 Mo; Cl to 1 Mo; Cl to 3 Mo"}}, "at_the_top": {"bonds_to_the_slab_Å": {"Mo1–Mo(s)": [2.36, 2.53, 2.8, 3.0], "Cl2–Mo(s)": [2.55], "Cl3–Mo(s)": [2.59, 2.64, 2.65]}, "own_bonds_Å": {"Mo1–Cl2": 2.39, "Mo1–Cl3": 2.88}, "bader_charge_e": -0.88, "bader_charges_e": {"Mo1": 0.33, "Cl2": -0.58, "Cl3": -0.63}, "work_function_eV": {"clean": 4.84, "with_it": 4.61}, "d_band_centre_of_the_bonded_atoms_when_clean_eV": -0.21, "largest_move_of_a_slab_atom_Å": 0.16, "wavenumbers_cm-1": "79i 72 82 112 119 161 200 208 283", "structure_Å": "Mo1 0.00 0.00 1.87; Cl2 1.63 -1.55 2.69; Cl3 -1.38 2.52 2.05; Mo(s) 1.86 -1.61 0.15; Mo(s) 0.99 1.02 -0.01; Mo(s) -0.91 -1.52 0.07; Mo(s) -1.88 0.96 0.04; Mo(s) 0.02 3.56 0.05; Mo(s) -2.78 3.57 0.07"}}, "run_times": ["a search for a fragment's poses with the learned potential PET-MAD (67 atoms): 93 s on 16 vCPUs (AMD EPYC).", "a search for a step's saddles with the learned potential PET-MAD (67 atoms): 401 s on 16 vCPUs (AMD EPYC).", "rev-vdW-DF2 search for a saddle and its ends in our DFT code, with the learned potential PET-MAD choosing the steps, 2 runs (67 atoms): 374 to 509 s each on 16 vCPUs (AMD EPYC).", "rev-vdW-DF2 relaxation of a slab in our DFT code (64 atoms): 29 s on 16 vCPUs (AMD EPYC).", "rev-vdW-DF2 single point on a slab in our DFT code, with a search for lower electronic states, 3 runs (64 to 67 atoms): 19 to 242 s each on 16 vCPUs (AMD EPYC).", "r²SCAN+rVV10 single point on a slab in our DFT code, with a search for lower electronic states, 2 runs (64 to 67 atoms): 123 s each on 16 vCPUs (AMD EPYC).", "optB88-vdW single point on a slab in our DFT code, with a search for lower electronic states, 2 runs (64 to 67 atoms): 37 to 42 s each on 16 vCPUs (AMD EPYC).", "RPBE single point on a slab in our DFT code, with a search for lower electronic states, 2 runs (64 to 67 atoms): 29 to 32 s each on 16 vCPUs (AMD EPYC).", "searches for saddles and their ends with a learned potential, and not DFT (67 atoms): 10 s on one shared H100.", "rev-vdW-DF2 force constants of an adsorbate by finite differences in our DFT code (67 atoms): 318 s on 16 vCPUs (Intel Xeon)."]}